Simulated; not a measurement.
{"material": "amorphous SiO₂/largely crystalline HfO₂ with an oxide layer of 75% Ba and 25% Dy", "family": "dipole layers between amorphous silica and largely crystalline hafnia", "design": {"dopant": "Ba", "codopant": "Dy", "share": 25}, "added_cations_1e14_per_cm2": {"Ba": 5.44, "Dy": 1.81}, "method": "Learned potentials made this structure. NEP89 quenched the two films, and PET-MAD relaxed them, and then, with every mass set to 25 u, melted the middle of the stack at 5000 K, held it at 3200 K for 4.5 ps, cooled it to 1400 K in 9 ps and then to 100 K, and relaxed it. r²SCAN in our DFT code at 500 eV (PAW, Γ point, dipole correction) then relaxed it for up to 12 steps, towards 0.12 eV/Å. Atoms tagged 0 stayed where the potentials put them, and those tagged 2 moved as one body. The undoped stacks' and crystalline oxides' values were calculated beforehand in our DFT code, with the same PAW files. A threshold shift is the vacuum step of a blank, which is the same stack with a layer of HfO₂, less this stack's. The learned potential is poor for open 4f shells, so it melted Y in place of Dy, and only the DFT relaxation tells the two apart. There Dy is trivalent, with its 4f electrons held in the core, so their levels are left out of the gap.", "check_against_measurements": "This method missed its check: for six elements, differences between mean shifts were 0.32 V off, where 0.25 was allowed and predicting no change gives 0.44. That supports a large change's direction, and not its size. The other quantities are unchecked. No measured shift was compared for Ba. Measured with Dy alone, in other stacks: about −0.25 V from a 1 nm cap, of which an unknown share reached the interface (Van Elshocht et al., Journal of Vacuum Science and Technology B 27, 209, 2009).", "limits": "There is no silicon channel, gate metal or fixed charge, and the layer was put at the interface by hand. The potentials have no explicit long-range electrostatics. PET-MAD's energies favour large dipoles more than r²SCAN's do, so it probably exaggerates differences between layers. The slab's free faces can set its gap. The melt's height is fixed by an assumed volume for each oxide, which the added thickness mostly repeats.", "note": "This is one small glass. Its step scatters from glass to glass by 0.6 to 1.2 V, depending on the layer, so only the mean of many is a prediction. A state's shares are as our DFT code divides it among the atoms, and another division would give other shares.", "caution": "Some of these results are doubtful; see the notes after them.", "zero_of_the_shifts": "The blank only adds HfO₂ to HfO₂, which should shift nothing, yet its vacuum step lies 0.26 ± 0.05 V from that of the stack with no layer, for an unknown cause. So the zero of these shifts is unsure by about that much, and those from the blank were mostly more negative than the measured ones.", "threshold_shift_of_all_cells_V": {"mean": -1.202, "standard_error": 0.08, "cells": 128, "mean_from_the_stack_with_no_layer": -0.937}, "r2SCAN": {"vacuum_step_hafnia_less_silica_eV": -1.183, "slab_gap_eV": 4.023, "highest_filled_state_shares": {"Si": 0.01, "O": 0.94, "Hf": 0.02, "Ba": 0.03, "Dy": 0.0}, "lowest_empty_state_shares": {"Si": 0.0, "O": 0.39, "Hf": 0.61, "Ba": 0.0, "Dy": 0.0}, "threshold_shift_V": -0.418, "largest_force_left_eV_per_angstrom": 1.181, "dopants": {"Ba": {"effective_coordination_number": 5.62, "oxygen_bond_angstrom": 2.73, "share_of_its_oxygens_on_Si": 0.62, "share_of_its_oxygens_on_Hf": 0.54}, "Dy": {"effective_coordination_number": 6.07, "oxygen_bond_angstrom": 2.301, "share_of_its_oxygens_on_Si": 0.31, "share_of_its_oxygens_on_Hf": 0.77}}, "Si_O_Si_bridges": 41, "oxygens_on_one_Si": 14, "O_O_bonds": 0}, "structure_from_the_learned_potentials": {"cell_angstrom": [10.5, 10.5, 29.0], "elements": "Si Si Si Si O Si O O O O O O O O Si O Si O O O O Si Si O Si O Si Si O Si O Si O O Si O O Si Si O Si O O O Si O Si O O O O O O O O Si O O O Si O O O O O O Si O O O Si O O O O Hf Hf Hf O O Hf O Hf O Hf O O Hf O O Hf Hf O O Hf Hf O O Hf Hf O O O O Hf O O Hf O Hf O O Hf O O O O O O O Hf O O O O Hf Hf O O O O O Hf Hf O O O O O O O O Hf Hf Ba Ba O Ba Ba O Dy O O O O Dy O O Ba Ba O", "tags": "10110101010010101001100110010000001010010001110011011111001011010101111012222222211112211112212111111122111221212121221211121121221112221212222211111111111111111", "positions_angstrom": [[9.365, 8.439, 11.059], [0.029, 0.477, 6.135], [4.79, 1.093, 10.796], [1.706, 0.952, 9.928], [0.359, 4.674, 5.496], [1.051, 1.707, 12.825], [9.82, 3.483, 7.518], [3.736, 7.724, 15.18], [0.684, 6.24, 7.706], [10.304, 9.191, 12.106], [0.181, 1.954, 5.484], [3.672, 9.9, 7.787], [10.184, 7.444, 10.027], [10.15, 7.222, 5.507], [4.47, 3.81, 9.447], [7.643, 7.976, 5.585], [10.305, 6.15, 9.056], [6.54, 6.491, 7.383], [8.519, 3.264, 5.215], [5.367, 0.064, 9.637], [6.183, 2.927, 14.484], [5.299, 6.483, 8.395], [2.772, 0.63, 7.186], [5.539, 0.754, 12.16], [2.453, 7.286, 14.299], [7.267, 3.893, 7.437], [9.726, 9.904, 8.656], [1.959, 5.087, 10.702], [4.418, 3.445, 7.886], [9.18, 8.419, 6.011], [9.658, 9.838, 5.336], [4.358, 3.107, 6.316], [4.987, 6.878, 5.304], [2.139, 1.494, 8.414], [1.224, 4.602, 13.726], [1.559, 10.446, 6.344], [8.099, 7.737, 11.744], [0.732, 6.16, 6.076], [6.57, 6.749, 5.794], [5.31, 7.999, 8.932], [3.713, 6.039, 5.967], [9.44, 8.628, 7.63], [3.912, 6.239, 7.571], [5.212, 2.649, 10.324], [4.411, 9.332, 9.155], [2.815, 6.439, 10.587], [8.556, 4.02, 8.392], [9.779, 0.637, 7.58], [3.444, 8.88, 10.386], [10.363, 4.624, 14.54], [2.232, 6.563, 5.574], [0.9, 1.774, 11.138], [5.345, 5.25, 9.508], [2.659, 7.853, 12.774], [8.302, 3.309, 9.797], [3.554, 7.615, 11.442], [7.074, 5.351, 5.144], [8.817, 5.601, 8.715], [1.793, 3.014, 13.591], [9.993, 3.36, 5.907], [0.646, 4.992, 9.794], [3.163, 0.934, 10.691], [3.708, 4.437, 5.619], [0.686, 10.219, 9.471], [3.584, 1.677, 6.227], [5.062, 7.294, 11.883], [7.146, 3.866, 5.813], [3.03, 3.963, 10.178], [2.338, 5.621, 14.385], [8.763, 9.662, 9.948], [6.268, 4.261, 15.366], [5.812, 2.971, 5.582], [0.697, 2.87, 19.894], [0.631, 6.691, 23.803], [7.634, 6.69, 23.796], [4.134, 0.072, 22.325], [5.883, 2.736, 23.426], [7.633, 0.073, 22.327], [5.883, 4.207, 22.033], [9.385, 6.735, 21.84], [9.382, 2.736, 23.432], [5.936, 2.941, 18.143], [3.944, 9.506, 18.769], [7.467, 8.071, 19.657], [0.608, 9.857, 17.996], [5.884, 6.734, 21.84], [9.384, 4.207, 22.042], [4.225, 4.203, 18.356], [2.539, 0.388, 18.106], [0.533, 10.319, 16.096], [0.189, 9.711, 14.084], [7.634, 5.321, 22.323], [7.629, 3.884, 23.853], [0.633, 5.942, 20.073], [0.634, 5.323, 22.328], [7.639, 4.208, 18.437], [4.175, 5.518, 20.154], [9.127, 0.364, 18.009], [2.521, 6.835, 19.724], [2.405, 1.772, 19.638], [2.627, 5.615, 18.145], [7.659, 2.822, 19.965], [2.38, 1.487, 21.843], [2.382, 9.46, 22.042], [9.362, 1.666, 19.663], [0.58, 0.307, 19.958], [5.038, 7.981, 18.084], [0.631, 0.074, 22.329], [5.885, 1.484, 21.843], [7.608, 9.447, 18.196], [2.379, 6.738, 21.845], [8.778, 9.649, 14.433], [4.133, 5.322, 22.324], [6.498, 5.734, 14.614], [4.135, 6.688, 23.798], [5.814, 0.056, 18.264], [9.382, 9.458, 22.037], [4.134, 3.881, 23.851], [2.558, 3.04, 17.883], [5.884, 9.456, 22.036], [5.944, 1.608, 19.703], [7.655, 0.307, 20.161], [7.629, 5.568, 20.173], [0.632, 1.441, 23.804], [2.073, 8.438, 18.594], [9.23, 6.875, 19.679], [2.383, 2.735, 23.429], [7.191, 8.321, 16.611], [7.632, 9.132, 23.853], [0.63, 9.133, 23.854], [4.083, 8.126, 20.292], [4.148, 2.83, 19.897], [5.766, 6.928, 19.747], [2.382, 7.986, 23.43], [4.134, 9.13, 23.852], [0.633, 3.884, 23.856], [5.944, 5.585, 18.218], [7.633, 1.441, 23.802], [4.115, 0.36, 20.24], [4.132, 1.439, 23.798], [2.383, 4.208, 22.04], [9.382, 1.487, 21.846], [5.883, 7.984, 23.426], [9.382, 7.985, 23.426], [9.134, 6.738, 15.612], [8.855, 1.901, 15.632], [9.364, 3.014, 18.057], [6.432, 9.072, 13.346], [8.288, 1.455, 11.325], [0.982, 7.898, 14.703], [0.706, 4.337, 18.326], [9.724, 8.363, 18.395], [10.024, 1.526, 13.337], [9.259, 5.632, 18.124], [1.844, 0.459, 13.457], [5.349, 6.855, 16.288], [4.805, 4.461, 16.194], [7.574, 4.206, 16.365], [6.869, 5.541, 11.787], [3.717, 2.064, 15.192], [1.28, 4.968, 12.152]]}, "structure_after_r2SCAN": {"cell_angstrom": [10.5, 10.5, 29.0], "elements": "Si Si Si Si O Si O O O O O O O O Si O Si O O O O Si Si O Si O Si Si O Si O Si O O Si O O Si Si O Si O O O Si O Si O O O O O O O O Si O O O Si O O O O O O Si O O O Si O O O O Hf Hf Hf O O Hf O Hf O Hf O O Hf O O Hf Hf O O Hf Hf O O Hf Hf O O O O Hf O O Hf O Hf O O Hf O O O O O O O Hf O O O O Hf Hf O O O O O Hf Hf O O O O O O O O Hf Hf Ba Ba O Ba Ba O Dy O O O O Dy O O Ba Ba O", "tags": "10110101010010101001100110010000001010010001110011011111001011010101111012222222211112211112212111111122111221212121221211121121221112221212222211111111111111111", "positions_angstrom": [[9.428, 8.42, 10.988], [0.029, 0.477, 6.135], [4.716, 1.073, 10.805], [1.681, 0.954, 9.886], [0.359, 4.674, 5.496], [1.146, 1.882, 12.637], [9.82, 3.483, 7.518], [3.654, 7.981, 15.191], [0.684, 6.24, 7.706], [10.558, 9.065, 11.905], [0.181, 1.954, 5.484], [3.672, 9.9, 7.787], [10.205, 7.46, 9.918], [10.15, 7.222, 5.507], [4.418, 3.804, 9.45], [7.643, 7.976, 5.585], [10.31, 6.132, 9.036], [6.54, 6.491, 7.383], [8.519, 3.264, 5.215], [5.371, 0.029, 9.702], [6.512, 3.051, 13.511], [5.299, 6.483, 8.395], [2.772, 0.63, 7.186], [5.335, 0.748, 12.237], [2.464, 7.484, 14.207], [7.267, 3.893, 7.437], [9.726, 9.904, 8.656], [1.899, 5.092, 10.764], [4.418, 3.445, 7.886], [9.18, 8.419, 6.011], [9.658, 9.838, 5.336], [4.358, 3.107, 6.316], [4.987, 6.878, 5.304], [2.139, 1.494, 8.414], [1.532, 4.638, 13.761], [1.559, 10.446, 6.344], [8.248, 7.672, 11.757], [0.732, 6.16, 6.076], [6.57, 6.749, 5.794], [5.345, 8.012, 8.9], [3.713, 6.039, 5.967], [9.44, 8.628, 7.63], [3.912, 6.239, 7.571], [5.144, 2.615, 10.309], [4.422, 9.324, 9.129], [2.712, 6.458, 10.653], [8.556, 4.02, 8.392], [9.779, 0.637, 7.58], [3.377, 8.846, 10.262], [10.943, 4.51, 14.95], [2.232, 6.563, 5.574], [0.937, 1.939, 10.976], [5.307, 5.235, 9.482], [2.76, 8.077, 12.721], [8.274, 3.324, 9.794], [3.546, 7.649, 11.374], [7.074, 5.351, 5.144], [8.817, 5.601, 8.715], [2.074, 3.084, 13.395], [9.993, 3.36, 5.907], [0.594, 4.986, 9.846], [3.119, 0.865, 10.654], [3.708, 4.437, 5.619], [0.682, 10.216, 9.449], [3.584, 1.677, 6.227], [5.057, 7.298, 11.728], [7.146, 3.866, 5.813], [2.996, 3.996, 10.213], [2.58, 5.821, 14.198], [8.77, 9.662, 9.959], [6.321, 4.181, 14.611], [5.812, 2.971, 5.582], [0.623, 2.591, 19.052], [0.538, 6.432, 23.055], [7.542, 6.432, 23.048], [4.041, -0.187, 21.577], [5.79, 2.478, 22.678], [7.541, -0.185, 21.579], [5.791, 3.948, 21.285], [9.293, 6.476, 21.092], [9.29, 2.477, 22.684], [5.875, 2.74, 17.397], [3.87, 9.252, 17.982], [7.451, 7.818, 18.958], [0.51, 9.622, 17.38], [5.792, 6.476, 21.092], [9.292, 3.948, 21.293], [4.165, 3.97, 17.634], [2.469, 0.154, 17.396], [0.416, 10.562, 15.648], [0.233, 9.861, 13.751], [7.541, 5.063, 21.574], [7.537, 3.625, 23.105], [0.562, 5.678, 19.296], [0.541, 5.065, 21.58], [7.564, 4.003, 17.741], [4.098, 5.261, 19.417], [8.95, 0.103, 17.399], [2.427, 6.562, 18.968], [2.336, 1.548, 18.882], [2.643, 5.432, 17.342], [7.558, 2.583, 19.258], [2.288, 1.228, 21.095], [2.29, 9.201, 21.294], [9.264, 1.447, 18.948], [0.482, 0.033, 19.254], [5.315, 7.93, 17.45], [0.539, -0.185, 21.58], [5.793, 1.225, 21.094], [7.399, 9.2, 17.484], [2.287, 6.479, 21.096], [8.771, 9.986, 13.816], [4.041, 5.064, 21.576], [6.51, 5.726, 14.04], [4.043, 6.43, 23.05], [5.71, -0.046, 17.416], [9.29, 9.2, 21.288], [4.042, 3.623, 23.103], [2.532, 2.821, 17.13], [5.792, 9.197, 21.288], [5.854, 1.379, 18.96], [7.471, 0.042, 19.446], [7.543, 5.327, 19.437], [0.54, 1.182, 23.055], [1.986, 8.202, 17.888], [9.18, 6.637, 18.934], [2.291, 2.477, 22.68], [7.165, 8.211, 15.74], [7.539, 8.874, 23.105], [0.538, 8.875, 23.106], [3.994, 7.843, 19.47], [4.075, 2.594, 19.167], [5.723, 6.7, 19.043], [2.29, 7.727, 22.682], [4.041, 8.872, 23.104], [0.541, 3.625, 23.108], [5.84, 5.398, 17.482], [7.541, 1.182, 23.054], [4.054, 0.075, 19.473], [4.04, 1.181, 23.049], [2.291, 3.95, 21.291], [9.29, 1.228, 21.098], [5.791, 7.726, 22.678], [9.29, 7.726, 22.678], [9.112, 6.604, 15.014], [8.695, 1.712, 15.214], [9.25, 2.815, 17.384], [6.484, 8.947, 13.193], [8.093, 1.532, 11.447], [0.969, 8.023, 14.563], [0.642, 4.111, 17.382], [9.664, 8.088, 17.608], [10.137, 1.757, 13.157], [9.154, 5.413, 17.392], [1.893, 0.562, 13.183], [5.313, 6.662, 15.695], [4.838, 4.202, 15.362], [7.552, 4.076, 15.674], [7.016, 5.434, 11.462], [3.899, 1.618, 14.673], [1.186, 5.022, 12.232]]}, "notes_on_the_results": {"known_limit": "Where our DFT code holds a lanthanide's 4f shell in the core, it uses pslibrary's PAW files with an added f projector. That projector was set by agreement with VASP, so a repeat in VASP isn't wholly independent. "}, "run_times": ["melt and quench of 2 cells with the learned potential PET-MAD, 64 runs (161 atoms): 2,192 to 5,043 s each on 4 vCPUs (AMD EPYC, Intel Xeon).", "r²SCAN relaxation in our DFT code, 128 runs (161 atoms): 113 to 1,314 s each on 16 vCPUs (AMD EPYC, Intel Xeon).", "HSE06 single point in our DFT code, 4 runs (161 atoms): 537 to 1,134 s each on 16 vCPUs (AMD EPYC, Intel Xeon)."]}